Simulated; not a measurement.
{"formula": "CsNiGaF6", "space_group": "P312", "property": "effective masses", "method": {"name": "r²SCAN+U without spin–orbit coupling or phonons, as the bare bands' conductivity masses, averaged over each edge's carriers at 300 K", "program": "The DFT code and BoltzTraP2 26.3.1"}, "notes": ["A carrier's mass is the harmonic mean over directions.", "The distance to the next band is the least at one k-point, among the states within 0.1 eV of the edge.", "A density-of-states mass is that of one band with both spins which would hold as many carriers.", "The moments are held in their order, which a real crystal may have lost at 300 K. Another order, even of nearly the same energy, can halve or double a heavy mass.", "Values are capped at 50 mₑ. A heavier mass is only rough, and the interpolation's noise can make it far too light.", "These masses can depend strongly on the U, and with the same U two codes differed by a quarter in one of our tests. Real carriers in such a crystal may hop as small polarons, which are left out.", "The remaining notes are on the crystal's structure and ground state.", "In our tests on five chlorides and bromides, the gap in r²SCAN with a U was up to 1.5 eV too narrow. We have tested no fluoride, whose gap may be several eV too narrow.", "r²SCAN+U can choose the wrong magnetic order, or give one to a crystal that really has none."], "caution": "Some of these results are doubtful; see the notes after them.", "values": {"electron_mass_mₑ": 31, "electron_masses_by_direction_mₑ": {"in the ab plane": 22, "along c": "over 50"}, "electron_density_of_states_mass_mₑ": 18, "effective_density_of_conduction_states_at_300_K_per_cm3": 1.9e+21, "conduction_bottom_at": "K", "distance_to_the_next_conduction_band_of_its_spin_eV": 0.02, "distance_to_the_conduction_bottom_of_the_other_spin_eV": 0.18, "hole_mass_mₑ": "over 50", "hole_masses_by_direction_mₑ": {"in the ab plane": "over 50", "along c": "over 50"}, "hole_density_of_states_mass_mₑ": 24, "effective_density_of_valence_states_at_300_K_per_cm3": 3e+21, "valence_top_at": "M", "distance_to_the_next_valence_band_of_its_spin_eV": 0.0, "distance_to_the_valence_top_of_the_other_spin_eV": 0.14}, "structure": {"cell": {"a": 5.235, "c": 6.569}, "sites": [["Cs", "1a", 0, 0, 0], ["Ni", "1d", "1/3", "2/3", 0.5], ["Ga", "1f", "2/3", "1/3", 0.5], ["F", "6l", 0.3873, 0.016, 0.6635]], "relaxed_in": "r²SCAN+U (U = 2.4 eV on Ni)", "starting_structure": "a calculated one from the Alexandria database"}, "ground_state": {"method": "r²SCAN+U", "program": "dft", "energy_above_hull_meV_per_atom": 39, "magnetic_order": "ferromagnetic", "kind_of_order_is_decided_in_this_method": false}, "notes_on_the_results": {"notes": ["Electrons, whose edge lies at K: 21.7 mₑ in the ab plane and 200 along c, with a harmonic mean of 30.8. Their density-of-states mass, that of one band with both spins which would hold as many carriers as all their valleys do, is 18.1 mₑ. At the edge's own wavevector, the next band of its spin lies 0.12 eV higher. Among the states within 0.1 eV of the edge, that vertical distance falls to about 0.02 eV. The other spin's edge lies about 0.18 eV higher.", "Holes, whose edge lies at M: 54 mₑ in the ab plane and 90 along c, with a harmonic mean of 62. Their density-of-states mass, that of one band with both spins which would hold as many carriers as all their valleys do, is 24.5 mₑ. At the edge's own wavevector, the next band of its spin lies 0.08 eV lower. Among the states within 0.1 eV of the edge, that vertical distance falls to zero. The other spin's edge lies about 0.14 eV lower.", "HSE06 puts the conduction bottom at Γ, so the electrons' masses may differ from these.", "The remaining notes are on the crystal's structure and ground state.", "The crystal lies 39 meV per atom above another structure of this formula, one from the Materials Project in space group Imma.", "The magnetic order is undecided, since the lowest states are too close to rank with confidence."], "on_the_method": {"known_error": "We have no test on magnets or on bands as narrow as its electrons' and holes', whose masses depend strongly on the functional and the U, and whose real carriers often hop as small polarons."}}, "run_times": {"this_property": ["r²SCAN+U single point with band energies, 4 runs (9 atoms, 288 k-points, spin-polarised): from 22 s (bands at 55 k-points) to 54 s (bands at 320 k-points) on 16 vCPUs (Intel Xeon), summing to 2.4 min.", "r²SCAN+U single point with band energies (9 atoms, 288 k-points, bands at 1 k-point, spin-polarised): 38 s on 4 vCPUs (Intel Xeon).", "BoltzTraP2, band interpolation and Boltzmann transport (9 atoms, 9 bands, 70 irreducible k-points): 5 s on 4 vCPUs (AMD EPYC).", "Together these used 41 vCPU-minutes."]}}